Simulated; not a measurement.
{"formula": "Sr2CaNbO6", "space_group": "C2/m", "property": "magnetic ordering temperature, exchange couplings and magnons", "method": {"name": "r²SCAN linear response, with a classical Monte Carlo", "program": "The DFT code and UppASD 6.0.2"}, "notes": ["These values belong to the calculated collinear order, which may well not be the real one, and another order would have others.", "The spins are turned slightly, with all the electrons free to relax, and the energy is mapped on E = −Σ J e·e over pairs of unit vectors, so a positive J favours parallel spins.", "The Curie–Weiss temperature is much rougher than an ordering temperature, and can have the wrong sign where couplings compete.", "A coupling's neighbours are the number of such pairs that an atom of its first site has, on average.", "An element's sites are numbered as they come in the structure.", "The remaining notes are on the crystal's structure and ground state.", "r²SCAN can give a metal moments that are too large, or that the real one lacks, and can choose the wrong order."], "caution": "Some of these results are doubtful; see the notes after them.", "structure": {"cell": {"a": 10.099, "b": 5.891, "c": 5.895, "beta": 124.73}, "sites": [["Sr", "4i", 0.2471, 0, 0.7287], ["Ca", "2a", 0, 0, 0], ["Nb", "2d", 0, 0.5, 0.5], ["O", "4i", 0.2719, 0, 0.1738], ["O", "8j", 0.0555, 0.2646, 0.3262]], "relaxed_in": "r²SCAN", "starting_structure": "a calculated one from the Alexandria database"}, "values": {"curie_temperature_K": 98, "mean_field_temperature_K": 154, "curie_weiss_temperature_K": 152, "model_keeps_the_order": true, "magnon_bandwidth_meV": 825, "spin_wave_stiffness_meV_Å2": 662, "exchange_stiffness_pJ_per_m": 1.8, "mean_spins_with_what_they_induce_μB": {"O1": 0.24, "O2": 0.13}, "chief_couplings": [{"pair": "O2–O2", "distance_Å": 2.77, "neighbours": 1, "J_meV": -1.0}, {"pair": "O2–O2", "distance_Å": 2.84, "neighbours": 1, "J_meV": -1.6}, {"pair": "O2–O2", "distance_Å": 3.12, "neighbours": 1, "J_meV": 1.5}, {"pair": "O2–O2", "distance_Å": 3.34, "neighbours": 1, "J_meV": 1.6}, {"pair": "O2–O2", "distance_Å": 3.97, "neighbours": 1, "J_meV": 3.5}, {"pair": "O1–O2", "distance_Å": 2.79, "neighbours": 2, "J_meV": 9.9}, {"pair": "O1–O2", "distance_Å": 2.83, "neighbours": 2, "J_meV": 9.3}, {"pair": "O1–O2", "distance_Å": 3.2, "neighbours": 2, "J_meV": 0.6}, {"pair": "O1–O2", "distance_Å": 3.31, "neighbours": 2, "J_meV": 1.1}, {"pair": "O1–O1", "distance_Å": 3.98, "neighbours": 1, "J_meV": 4.7}]}, "ground_state": {"method": "r²SCAN", "program": "dft", "energy_above_hull_meV_per_atom": 109, "magnetic_order": "ferromagnetic"}, "notes_on_the_results": {"notes": ["No d or f shell in it has a moment of over 0.25 μB, so the model takes the atoms with the largest moments for its spins. Such moments needn't act as rigid spins, so its temperatures may be far off.", "An oxide or a halide without a gap is often a false metal, whose couplings can be far from the real crystal's.", "In this calculation it is a metal.", "All of one atom's couplings add up to: O1 +51.8, O2 +31.4 meV. The model fades them out between 12 and 24 Å, and each sum is of the faded ones, though the chief couplings are given whole.", "In the model this order is stable against every small turn, so no spiral, canting or other order lies lower.", "Moments this small change their size as they turn, which the model leaves out, so the temperatures may be wrong by a factor of two or more.", "The magnons are from linear spin-wave theory without anisotropy. Their stiffness is the geometric mean of three principal values that run from 550 to 840 meV Å². The higher magnons would be broadened by the electrons' spin flips. The model holds these small moments at a fixed size, so its magnons may be far off.", "The response is on a k-mesh of 600 points, with a smearing of 0.1 eV.", "A metal's distant couplings converge slowly. In our test on 142 metals of up to 16 atoms, by the force theorem, a k-mesh 1.5 times as fine, with the couplings faded out by 36 Å, changed the mean-field temperature by a median 1%. It changed those stiffnesses and magnon speeds that we would give as values by a median 3%, and one in ten by over 14%, and it reversed the order's stability against small turns in 9 of the metals.", "The remaining notes are on the crystal's structure and ground state.", "The crystal's carriers and moments are those of holes in its anions' p bands. A functional without exact exchange spreads such holes too far, and so can a hybrid on the same symmetric structure. A real crystal would probably trap them, on single anions or in bonds between two, and not be a magnetic metal."]}, "run_times": {"this_property": ["r²SCAN single point (10 atoms, 5×5×5 k-mesh, spin-polarised, light settings): 16 s on 4 vCPUs (Intel Xeon).", "r²SCAN single point with exchange couplings (10 atoms, 600 k-points, spin-polarised): 8.6 min on 8 vCPUs (Intel Xeon).", "UppASD, classical Heisenberg Monte Carlo temperature scan with the model's ground state and spin waves (6 spins and 7,208 couplings per cell, supercells of some thousands of spins): 7.5 min on 2 vCPUs (AMD EPYC).", "Together these used 84 vCPU-minutes."]}}